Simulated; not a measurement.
{"formula": "RbAcAu2Sb2", "space_group": "P-3m1", "property": "relaxed structure and formation energy", "method": {"name": "r²SCAN+rVV10", "program": "dft", "known_error": "On compounds with a large volume per atom in our tests, it missed measured formation enthalpies by 0.06 eV per atom and volumes by 1.7% on average."}, "notes": ["A learned potential took the relaxation's first steps, and DFT finished it. No distortion of lower symmetry was looked for, except any that an order of spins or orbitals brings, so the crystal may be unstable against one.", "The values with spin–orbit coupling rest on a further run, with no atom moved. All the others leave it out.", "The hull is built from a list of measured and predicted phases of these elements, in the same method. Most of those were relaxed by a learned potential and then loosely by DFT, which in a few left the potential's cell as it was.", "In our tests the cohesive energies of 22 transition metals missed by 0.4 eV per atom on average, and a compound carries its elements' errors in proportion.", "The states at the Fermi level are averaged over about 0.1 eV.", "The formation energy is relative to bcc Rb, fcc Ac, fcc Au and rhombohedral Sb.", "Our list of phases has no other structure of this formula, so none was compared.", "Actinium has no stable isotope, so this crystal is radioactive."], "structure": {"cell": {"a": 4.728, "c": 9.601}, "sites": [["Rb", "1a", 0, 0, 0], ["Ac", "1b", 0, 0, 0.5], ["Au", "2d", "1/3", "2/3", 0.2888], ["Sb", "2d", "1/3", "2/3", 0.7294]], "relaxed_in": "r²SCAN+rVV10", "before_relaxation": {"source": "a calculated one from the Alexandria database", "space_group": "P-3m1", "cell": {"a": 4.791, "c": 9.818}, "sites": [["Rb", "1a", 0, 0, 0], ["Ac", "1b", 0, 0, 0.5], ["Au", "2d", "1/3", "2/3", 0.2948], ["Sb", "2d", "1/3", "2/3", 0.7241]]}}, "values": {"formation_energy_eV_per_atom": -0.848, "energy_above_hull_meV_per_atom": 0, "cohesive_energy_eV_per_atom": 3.83, "band_gap_eV": 0.0, "states_at_fermi_level_per_eV_per_atom": 0.15, "unenhanced_sommerfeld_coefficient_mJ_per_K2_per_mol_of_atoms": 0.35, "density_g_per_cm3": 8.49, "volume_Å3_per_atom": 30.98, "magnetic_order": "none", "formation_energy_with_spin_orbit_eV_per_atom": -0.851, "band_gap_with_spin_orbit_eV": 0.0, "states_at_fermi_level_with_spin_orbit_per_eV_per_atom": 0.14, "dimensions_of_bonding": 3, "is_polar": false, "nearest_neighbours_Å": {"Au–Sb": 2.74, "Ac–Au": 3.4, "Rb–Sb": 3.77}, "neighbours": {"Rb": "6 Sb at 3.77 Å and 6 Au at 3.89 Å", "Ac": "6 Au at 3.40 Å and 6 Sb at 3.51 Å", "Au": "3 Sb at 2.74 Å, 3 Ac at 3.40 Å and 3 Rb at 3.89 Å", "Sb": "3 Au at 2.74 Å, 3 Ac at 3.51 Å and 3 Rb at 3.77 Å"}, "lowest_mixture_of_other_formulas": [{"formula": "Ac3Au3Sb4", "space_group": "I-43d", "share_of_atoms": 0.556, "formation_energy_eV_per_atom": -1.073, "structure_is_by_analogy": true}, {"formula": "Rb3Au3Sb2", "space_group": "R-3m", "share_of_atoms": 0.444, "formation_energy_eV_per_atom": -0.511, "structure_is_from": "the Materials Project"}], "energy_above_that_mixture_meV_per_atom": -26}, "notes_on_the_results": {"notes": ["No lower state came from starting with parallel spins.", "It has no gap, as the valence and conduction bands overlap, by at least 0.28 eV.", "With spin–orbit coupling it has no gap, as the valence and conduction bands overlap by at least 0.22 eV. Without it there is none, as they overlap by at least 0.28 eV. The two overlaps come from different k-points, so a change in them needn't all be the coupling's."]}, "run_times": {"relaxation_and_ground_state": ["The learned potential PET-MAD, first guess at the structure, which DFT may not use (6 atoms): 10 s on 4 vCPUs (AMD EPYC).", "r²SCAN+rVV10 single point, 5 runs (6 atoms): from 17 s (243 k-points, light settings) to 59 s (243 k-points, spin-polarised, light settings) on 4 vCPUs (Intel Xeon), summing to 3.0 min.", "r²SCAN+rVV10 relaxation (6 atoms, 243 k-points, 6 steps): 31 s on 16 vCPUs (Intel Xeon).", "r²SCAN+rVV10 single point with band energies, 2 runs (6 atoms, 300 k-points): 22 s (bands at 153 k-points) and 33 s (bands at 449 k-points) on 16 vCPUs (Intel Xeon).", "r²SCAN+rVV10 single point with band energies, 2 runs (6 atoms, 300 k-points): 38 s (bands at 27 k-points) and 43 s (bands at 11 k-points) on 4 vCPUs (Intel Xeon).", "r²SCAN+rVV10 single point with density of states (6 atoms, 108 k-points, 864-point k-mesh for the density of states): 40 s on 4 vCPUs (Intel Xeon).", "r²SCAN+rVV10+SOC single point with density of states (6 atoms, 108 k-points, 864-point k-mesh for the density of states): 86 s on 16 vCPUs (Intel Xeon).", "r²SCAN+rVV10+SOC single point with band energies (6 atoms, 108 k-points, bands at 10 k-points): 35 s on 16 vCPUs (Intel Xeon).", "Together these used 76 vCPU-minutes."]}}